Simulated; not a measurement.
{"formula": "ZnCo2S4", "space_group": "Fd-3m", "property": "spin–orbit splittings at the band edges", "method": {"name": "r²SCAN with spin–orbit coupling", "program": "dft", "known_error": "In our tests on 11 semiconductors with no atom heavier than tellurium, r²SCAN's split-off energies were typically 5% under the measured ones (in Carrier and Wei, arXiv:cond-mat/0403409), while its gaps are usually too narrow, and its spin splittings have had only one test against measurement (Sakano et al., arXiv:1205.3005)."}, "notes": ["The bands, and so the gap, were made self-consistent with spin–orbit coupling, with no atom moved.", "The crystal has an inversion, which with time reversal keeps every level twofold, so no band's spins are split.", "Coordinates of k are in the reciprocal axes of the conventional cell."], "values": {"r²SCAN_gap_without_the_coupling_eV": 0.99, "r²SCAN_gap_with_the_coupling_eV": 0.96, "valence_top_at": "near k = (0.37, 0, 0)", "conduction_bottom_at": "near k = (1, 0.1, 0.1)", "valence_spin_splitting_meV": 0, "valence_spin_splitting_coefficient_α_eV_Å": 0, "conduction_spin_splitting_meV": 0, "conduction_spin_splitting_coefficient_α_eV_Å": 0}, "structure": {"origin_choice": 2, "cell": {"a": 9.582}, "sites": [["Zn", "8a", 0.125, 0.125, 0.125], ["Co", "16d", 0.5, 0.5, 0.5], ["S", "32e", 0.2647, 0.2647, 0.2647]], "relaxed_in": "r²SCAN", "starting_structure": "a calculated one from the Materials Project"}, "ground_state": {"method": "r²SCAN", "program": "dft", "energy_above_hull_meV_per_atom": 5, "magnetic_order": "none"}, "notes_on_the_results": {"notes": ["Without the coupling, neither edge is a threefold level that lies clear of the other bands, so no split-off energy is given.", "The remaining notes are on the crystal's structure and ground state.", "At its size, the gap in r²SCAN is typically 20 to 40% too narrow, by our tests, and can be under half the real one."]}, "run_times": {"this_property": ["r²SCAN+SOC single point with band energies (14 atoms, 4×4×4 k-mesh, with a search for the band edges over many further k-points): 12 s on 16 vCPUs (AMD EPYC)."]}}